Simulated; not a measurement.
{"formula": "VTeSe4", "space_group": "C2/m", "property": "magnetic ground state among collinear orders", "method": {"name": "r²SCAN+rVV10", "program": "dft", "known_error": "On metals of V to Ni other than oxides and halides in our tests, it told rightly whether a magnet has a net moment or is an antiferromagnet in 82 of 96, made strong magnets' net moments 14% too large on average, and gave moments to 13 of 22 that have no magnetic order. Its competing phases and elements may have used any of our builds. Put on one zero, their energies agreed within 0.13 meV per atom in nine of ten, but about one magnetic run in fifty ended in another state."}, "notes": ["The moments are spins alone, and a site's is that within a sphere whose radius is about 0.4 of its atom's shortest bond.", "A label such as Se1 counts that element's sites, in the structure's order.", "The values with spin–orbit coupling rest on a further run, with no atom moved and the spins started along c. All the others leave it out.", "The polarisation is averaged over about 0.1 eV.", "Moments that are too large can reverse the polarisation's sign, as they do in iron.", "In our tests, without rVV10, r²SCAN made most magnetic metals' net moments too large, a few by over half. A weak moment can be several times too large, and even a large one may not be real.", "Without a U, r²SCAN+rVV10 can turn an insulating sulfide or selenide with moments into a metal, as r²SCAN did GaV₄S₈ in our tests, though most such metals had no gap in HSE06 either."], "caution": "Some of these results are doubtful; see the notes after them.", "values": {"magnetic_order": "ferromagnetic", "kind_of_order_is_decided_in_this_method": false, "net_moment_μB_per_formula_unit": 1.1, "magnetisation_T": 0.087, "site_moments_μB": {"V": 1.51, "Se1": -0.09, "Se2": -0.16}, "spin_polarisation_at_fermi_level_percent": 54, "with_spin_orbit": {"sizes_of_spin_moments_μB": {"V": 1.53, "Se": 0.12}, "net_spin_moment_μB_per_formula_unit": 1.12}, "without_it_on_the_same_k_points": {"sizes_of_spin_moments_μB": {"V": 1.52, "Se": 0.12}, "net_spin_moment_μB_per_formula_unit": 1.1}, "list_of_orders": [{"order": "spins opposed in none of the V–V pairs at 3.67 Å, none at 6.67 Å and half at 7.00 Å", "energy_meV_per_magnetic_atom": -0.5}, {"order": "spins opposed in none of the V–V pairs at 3.67 Å, none at 6.67 Å and all at 7.00 Å", "energy_meV_per_magnetic_atom": -0.3}, {"order": "parallel spins", "energy_meV_per_magnetic_atom": 0}, {"order": "spins opposed in half of the V–V pairs at 3.67 Å, half at 6.67 Å and 3/4 at 7.00 Å", "energy_meV_per_magnetic_atom": 94}, {"order": "spins opposed in all of the V–V pairs at 3.67 Å, all at 6.67 Å and half at 7.00 Å", "energy_meV_per_magnetic_atom": 136}]}, "structure": {"cell": {"a": 13.504, "b": 3.667, "c": 6.671, "beta": 117.94}, "sites": [["V", "2a", 0, 0, 0], ["Te", "2d", 0, 0.5, 0.5], ["Se", "4i", 0.1305, 0, 0.8197], ["Se", "4i", 0.3788, 0, 0.7317]], "relaxed_in": "r²SCAN+rVV10", "starting_structure": "a calculated one from the Alexandria database"}, "ground_state": {"method": "r²SCAN+rVV10", "program": "dft", "energy_above_hull_meV_per_atom": 24}, "notes_on_the_results": {"notes": ["By their coarse meshes of k-points, the list's energies can be several meV off.", "The magnetic order is undecided, since the lowest states are too close to rank with confidence. One of them has opposed spins and no net moment, and the values are for another.", "This is the lowest state found from 14 collinear starts. The list's distances and energies, per V, are from rougher runs with fewer k-points, on the structure relaxed from parallel spins. With the two compared states relaxed and with the full k-points, the best other state lies 0.4 meV per V higher. The list leaves out further states, from +94 up."]}}